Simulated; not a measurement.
{"material": "amorphous SiO₂/largely crystalline HfO₂ with an oxide layer of 50% Ac and 50% Ce, at 3.6×10¹⁴ cations/cm²", "family": "thinner and thicker dipole layers between amorphous silica and largely crystalline hafnia", "design": {"dopant": "Ce", "codopant": "Ac", "share": 50, "cations": 4}, "added_cations_1e14_per_cm2": {"Ac": 1.81, "Ce": 1.81}, "method": "Learned potentials made this structure. NEP89 quenched the two films, and PET-MAD relaxed them, and then, with every mass set to 25 u, melted the middle of the stack at 5000 K, held it at 3200 K for 4.5 ps, cooled it to 1400 K in 9 ps and then to 100 K, and relaxed it. r²SCAN at 500 eV (PAW, Γ point, dipole correction) then relaxed it for up to 12 steps, towards 0.12 eV/Å. Atoms tagged 0 stayed where the potentials put them, and those tagged 2 moved as one body. The undoped stacks' and crystalline oxides' values were calculated beforehand in the DFT code, with the same PAW files. A threshold shift is the vacuum step of a blank, which is the same stack with a layer of HfO₂, less this stack's. The blank's layer has as many cations as this one. What HSE06 adds to the blank is taken from a blank with eight. No cell was tested for whether bonds still join the silica to the hafnia.", "check_against_measurements": "At this dose the method failed its check. With La, Al and Y, mean shifts from the blank were 0.165 V off, where predicting no shift gives 0.166, though the three came out in the measured order. From the stack with no layer, which wasn't the check's zero, they were 0.05 V off. The measured values were interpolated or scaled from other doses, and the other elements and quantities are unchecked at this one. No measured shift was compared for Ac. No measured shift was compared for Ce.", "limits": "There is no silicon channel, gate metal or fixed charge, and the layer was put at the interface by hand. The potentials have no explicit long-range electrostatics. PET-MAD's energies favour large dipoles more than r²SCAN's do, so it probably exaggerates differences between layers. The slab's free faces can set its gap. The melt's height is fixed by an assumed volume for each oxide, which the added thickness mostly repeats.", "note": "This is one small glass. Its step scatters from glass to glass by 0.6 to 1.2 V, depending on the layer, so only the mean of many is a prediction. A state's shares are as the DFT code divides it among the atoms, and another division would give other shares.", "zero_of_the_shifts": "The blank only adds HfO₂ to HfO₂, which should shift nothing, yet its vacuum step lies 0.21 ± 0.05 V from that of the stack with no layer, for an unknown cause. So the zero of these shifts is unsure by about that much, and those from the blank were mostly more negative than the measured ones.", "threshold_shift_of_all_cells_V": {"mean": -0.385, "standard_error": 0.079, "cells": 124, "mean_from_the_stack_with_no_layer": -0.179}, "r2SCAN": {"vacuum_step_hafnia_less_silica_eV": -0.193, "slab_gap_eV": 1.743, "highest_filled_state_shares": {"O": 0.93, "Si": 0.0, "Hf": 0.03, "Ac": 0.02, "Ce": 0.02}, "lowest_empty_state_shares": {"O": 0.04, "Si": 0.0, "Hf": 0.0, "Ac": 0.0, "Ce": 0.96}, "threshold_shift_V": -1.673, "largest_force_left_eV_per_angstrom": 0.11, "dopants": {"Ac": {"effective_coordination_number": 4.63, "oxygen_bond_angstrom": 2.501, "share_of_its_oxygens_on_Si": 0.1, "share_of_its_oxygens_on_Hf": 0.9}, "Ce": {"effective_coordination_number": 4.44, "oxygen_bond_angstrom": 2.188, "share_of_its_oxygens_on_Si": 0.12, "share_of_its_oxygens_on_Hf": 0.75}}, "Si_O_Si_bridges": 47, "oxygens_on_one_Si": 2, "O_O_bonds": 0}, "structure_from_the_learned_potentials": {"cell_angstrom": [10.5, 10.5, 28.0], "elements": "O Si O O Si Si O O O O O Si O Si O Si O O Si O O O O Si Si O Si O Si O Si O O O Si Si O O Si O O O Si O Si O Si Si Si O O O Si Si O O O Si O O O O O O O Si O O O O O O O O O Hf Hf O O O O O O O O Hf O O O O O O O Hf O O O O O O Hf Hf O O O O Hf O Hf Hf O O O Hf Hf O O O O Hf O O O Hf O Hf O O O Hf Hf Hf O Hf O Hf O Hf Hf Hf Hf O O Hf Ac Ce O O O Ac O O Ce O O", "tags": "10000011001001100010110110111100101010111001000100110000111000100000101021221112222212211222121221111221111112211112122111212222222222111122111111111111111", "positions_angstrom": [[8.395, 9.407, 9.548], [5.124, 1.172, 6.15], [5.323, 3.706, 8.488], [8.865, 1.651, 5.853], [7.66, 2.62, 6.372], [10.136, 1.412, 6.823], [7.904, 1.723, 12.304], [3.826, 0.528, 10.384], [8.237, 4.099, 6.12], [4.528, 6.225, 8.494], [10.201, 9.049, 11.715], [8.641, 9.618, 7.98], [7.549, 8.554, 5.129], [3.656, 1.102, 11.927], [3.127, 2.666, 11.873], [0.167, 6.698, 8.514], [8.772, 8.165, 7.278], [3.753, 8.69, 8.955], [2.95, 10.058, 9.386], [9.89, 0.076, 7.702], [9.366, 2.986, 10.537], [5.216, 1.339, 12.495], [0.75, 8.021, 7.718], [9.687, 7.52, 11.428], [0.356, 10.395, 11.057], [2.434, 0.303, 8.014], [7.271, 8.762, 10.531], [8.063, 7.66, 11.425], [2.325, 3.734, 10.942], [3.342, 4.497, 9.95], [5.025, 7.752, 8.539], [9.002, 6.321, 5.31], [6.308, 1.82, 10.194], [10.246, 2.674, 7.852], [9.396, 2.33, 12.054], [6.013, 2.256, 8.685], [0.031, 1.078, 12.239], [3.163, 4.462, 7.091], [10.428, 2.386, 9.466], [1.479, 4.685, 11.98], [6.719, 9.983, 11.427], [3.552, 1.296, 5.77], [1.809, 5.321, 6.789], [2.794, 0.245, 12.949], [9.44, 5.14, 6.338], [1.423, 5.681, 8.342], [2.34, 0.419, 6.404], [0.255, 4.934, 13.053], [8.935, 7.883, 5.67], [7.305, 10.165, 7.256], [1.7, 9.748, 10.394], [9.786, 3.601, 12.983], [4.047, 4.688, 8.483], [1.264, 8.144, 6.169], [5.156, 1.198, 7.788], [0.493, 4.634, 6.068], [6.147, 7.994, 9.682], [6.573, 1.091, 11.613], [10.332, 0.808, 9.835], [9.471, 5.82, 7.816], [0.996, 1.225, 5.999], [10.416, 8.448, 5.265], [9.984, 6.366, 12.556], [2.024, 6.709, 5.922], [6.22, 2.295, 5.66], [6.49, 9.203, 6.207], [7.465, 2.416, 7.976], [5.609, 8.139, 7.063], [10.301, 7.025, 10.028], [2.268, 9.375, 5.882], [1.374, 2.925, 9.916], [5.518, 10.246, 5.473], [4.446, 5.037, 22.821], [2.851, 6.52, 17.434], [6.93, 10.286, 21.054], [8.405, 3.286, 22.441], [9.49, 6.706, 18.719], [3.192, 8.75, 18.632], [5.508, 3.301, 17.205], [1.68, 3.283, 21.055], [4.448, 8.535, 22.818], [6.927, 3.287, 21.058], [9.653, 3.295, 20.853], [4.448, 1.536, 22.818], [0.435, 1.614, 19.204], [5.815, 5.037, 21.348], [4.406, 10.288, 20.861], [2.446, 1.543, 15.65], [10.038, 1.26, 15.196], [1.68, 6.783, 21.057], [2.006, 1.531, 22.868], [9.7, 1.538, 22.807], [8.202, 6.65, 17.041], [0.567, 5.033, 21.34], [7.094, 8.055, 15.225], [7.26, 8.537, 22.869], [2.005, 5.031, 22.87], [2.726, 3.686, 17.719], [10.21, 8.725, 14.684], [5.614, 1.514, 19.284], [1.581, 1.854, 17.469], [0.57, 8.532, 21.338], [4.402, 6.788, 20.863], [5.274, 5.051, 19.119], [8.387, 8.537, 18.83], [0.343, 3.446, 17.07], [8.323, 1.553, 16.19], [0.474, 5.275, 14.613], [7.024, 8.61, 17.231], [0.57, 1.532, 21.337], [7.261, 1.535, 22.868], [8.628, 1.544, 18.316], [0.77, 10.302, 17.271], [9.6, 10.238, 18.62], [4.362, 3.1, 18.771], [2.006, 8.534, 22.869], [5.518, 9.916, 17.033], [6.929, 6.786, 21.059], [1.683, 10.284, 21.052], [1.627, 5.049, 16.498], [8.182, 5.029, 18.94], [8.234, 3.567, 16.845], [9.699, 5.038, 22.814], [9.467, 3.445, 18.646], [9.7, 8.535, 22.809], [8.406, 6.784, 22.442], [4.4, 3.291, 20.863], [9.653, 6.787, 20.853], [7.258, 5.036, 22.871], [3.151, 3.282, 22.447], [8.407, 10.284, 22.439], [5.818, 1.535, 21.347], [9.656, 10.287, 20.853], [3.153, 10.282, 22.444], [0.387, 8.438, 19.137], [6.794, 4.928, 17.26], [3.141, 4.986, 15.211], [4.333, 6.959, 18.797], [3.152, 6.782, 22.447], [5.818, 8.536, 21.346], [4.595, 10.308, 18.714], [8.441, 10.048, 16.841], [0.267, 5.092, 19.202], [1.658, 8.36, 17.387], [4.565, 6.946, 15.155], [9.092, 7.184, 15.042], [0.311, 6.783, 16.963], [6.742, 1.688, 15.131], [2.438, 8.77, 15.599], [4.779, 2.858, 14.995], [6.071, 5.093, 15.319], [5.612, 6.897, 17.265], [1.204, 0.016, 14.689], [3.235, 1.3, 18.464], [5.672, 8.512, 19.248]]}, "structure_after_r2SCAN": {"cell_angstrom": [10.5, 10.5, 28.0], "elements": "O Si O O Si Si O O O O O Si O Si O Si O O Si O O O O Si Si O Si O Si O Si O O O Si Si O O Si O O O Si O Si O Si Si Si O O O Si Si O O O Si O O O O O O O Si O O O O O O O O O Hf Hf O O O O O O O O Hf O O O O O O O Hf O O O O O O Hf Hf O O O O Hf O Hf Hf O O O Hf Hf O O O O Hf O O O Hf O Hf O O O Hf Hf Hf O Hf O Hf O Hf Hf Hf Hf O O Hf Ac Ce O O O Ac O O Ce O O", "tags": "10000011001001100010110110111100101010111001000100110000111000100000101021221112222212211222121221111221111112211112122111212222222222111122111111111111111", "positions_angstrom": [[8.391, 9.414, 9.542], [5.124, 1.172, 6.15], [5.323, 3.706, 8.488], [8.865, 1.651, 5.853], [7.66, 2.62, 6.372], [10.136, 1.412, 6.823], [7.972, 1.697, 12.223], [3.867, 0.568, 10.298], [8.237, 4.099, 6.12], [4.528, 6.225, 8.494], [10.21, 9.069, 11.666], [8.641, 9.618, 7.98], [7.549, 8.554, 5.129], [3.711, 1.129, 11.844], [3.207, 2.693, 11.812], [0.167, 6.698, 8.514], [8.772, 8.165, 7.278], [3.753, 8.69, 8.955], [2.968, 10.064, 9.373], [9.89, 0.076, 7.702], [9.438, 3.016, 10.524], [5.252, 1.331, 12.457], [0.75, 8.021, 7.718], [9.707, 7.54, 11.414], [0.407, 10.411, 11.048], [2.434, 0.303, 8.014], [7.282, 8.754, 10.524], [8.079, 7.652, 11.412], [2.354, 3.721, 10.901], [3.354, 4.532, 9.94], [5.025, 7.752, 8.539], [9.002, 6.321, 5.31], [6.335, 1.8, 10.175], [10.246, 2.674, 7.852], [9.452, 2.345, 12.044], [6.013, 2.256, 8.685], [0.098, 1.112, 12.197], [3.163, 4.462, 7.091], [10.471, 2.378, 9.46], [1.507, 4.682, 11.904], [6.709, 9.957, 11.425], [3.552, 1.296, 5.77], [1.809, 5.321, 6.789], [2.78, 0.229, 12.74], [9.44, 5.14, 6.338], [1.423, 5.681, 8.342], [2.34, 0.419, 6.404], [0.323, 4.941, 13.009], [8.935, 7.883, 5.67], [7.305, 10.165, 7.256], [1.724, 9.733, 10.362], [9.813, 3.641, 12.952], [4.047, 4.688, 8.483], [1.264, 8.144, 6.169], [5.156, 1.198, 7.788], [0.493, 4.634, 6.068], [6.15, 7.981, 9.682], [6.617, 1.075, 11.599], [10.364, 0.802, 9.814], [9.471, 5.82, 7.816], [0.996, 1.225, 5.999], [10.416, 8.448, 5.265], [10.044, 6.374, 12.507], [2.024, 6.709, 5.922], [6.22, 2.295, 5.66], [6.49, 9.203, 6.207], [7.465, 2.416, 7.976], [5.609, 8.139, 7.063], [10.297, 7.037, 10.01], [2.268, 9.375, 5.882], [1.443, 2.887, 9.859], [5.518, 10.246, 5.473], [4.84, 5.161, 22.625], [3.175, 6.628, 17.32], [7.325, 10.409, 20.857], [8.8, 3.41, 22.244], [9.852, 6.826, 18.555], [3.575, 8.881, 18.444], [5.924, 3.382, 17.047], [2.075, 3.406, 20.858], [4.843, 8.658, 22.621], [7.322, 3.411, 20.862], [10.047, 3.418, 20.657], [4.843, 1.66, 22.622], [0.807, 1.72, 19.0], [6.21, 5.161, 21.152], [4.8, 10.412, 20.664], [2.69, 1.638, 15.433], [10.227, 1.417, 15.03], [2.075, 6.906, 20.86], [2.4, 1.654, 22.672], [10.095, 1.662, 22.61], [8.52, 6.788, 16.911], [0.962, 5.157, 21.143], [7.46, 8.173, 15.059], [7.654, 8.661, 22.673], [2.4, 5.154, 22.673], [3.15, 3.775, 17.436], [10.511, 8.801, 14.482], [5.995, 1.634, 19.089], [1.955, 1.979, 17.291], [0.965, 8.656, 21.141], [4.796, 6.912, 20.666], [5.653, 5.176, 18.907], [8.766, 8.663, 18.673], [0.712, 3.559, 16.908], [8.546, 1.699, 16.043], [0.656, 5.316, 14.521], [7.369, 8.735, 17.108], [0.965, 1.656, 21.14], [7.656, 1.659, 22.672], [8.953, 1.682, 18.188], [1.106, 10.417, 17.073], [9.953, 10.384, 18.438], [4.75, 3.212, 18.584], [2.4, 8.658, 22.672], [5.872, 10.032, 16.843], [7.324, 6.909, 20.862], [2.078, 10.407, 20.855], [1.951, 5.177, 16.37], [8.556, 5.156, 18.773], [8.601, 3.717, 16.667], [10.093, 5.162, 22.618], [9.819, 3.564, 18.457], [10.095, 8.658, 22.613], [8.801, 6.908, 22.245], [4.795, 3.415, 20.667], [10.048, 6.911, 20.656], [7.653, 5.159, 22.675], [3.546, 3.406, 22.251], [8.801, 10.408, 22.242], [6.212, 1.659, 21.15], [10.051, 10.41, 20.656], [3.547, 10.406, 22.248], [0.766, 8.57, 18.957], [7.116, 5.057, 17.09], [3.39, 5.181, 15.006], [4.698, 7.091, 18.609], [3.547, 6.906, 22.251], [6.213, 8.66, 21.15], [4.966, 10.438, 18.525], [8.76, 10.186, 16.7], [0.667, 5.222, 18.991], [2.019, 8.47, 17.247], [4.87, 7.122, 14.961], [9.388, 7.257, 14.945], [0.639, 6.92, 16.783], [7.01, 1.833, 14.926], [2.752, 8.87, 15.443], [5.01, 3.043, 14.876], [6.385, 5.221, 15.175], [5.943, 7.035, 17.066], [1.378, 0.09, 14.595], [3.622, 1.425, 18.25], [6.066, 8.636, 19.043]]}, "run_times": ["melt and quench of 2 cells with the learned potential PET-MAD, 64 runs (155 atoms): 1,849 to 4,348 s each on 4 vCPUs (AMD EPYC, Intel Xeon).", "r²SCAN relaxation, 128 runs (155 atoms): 403 to 8,822 s each on 16 vCPUs (AMD EPYC, Intel Xeon).", "HSE06 single point, 4 runs (155 atoms): 722 to 1,228 s each on 16 vCPUs (AMD EPYC, Intel Xeon)."]}